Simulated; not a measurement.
{"formula": "Cs2TlInBr6", "space_group": "Fm-3m", "property": "band gap", "method": {"name": "HSE06, without phonons or spin–orbit coupling, but for the values that name the coupling", "program": "dft", "known_error": "In our tests on 31 oxides and halides of Zn, Cd, Ga, In, Ge, Sn or Sb, HSE06's gap was nearly always narrower than the measured one, by 0.55 eV on average."}, "notes": ["HSE06's band edges were sought on its k-mesh, at points where the ground state's bands lie at or near their edges, and where its own levels pointed to a narrower gap. So a place that symmetry doesn't fix is usually taken from those bands, and is only rough.", "The change that spin–orbit coupling makes to the gap is from HSE06 made self-consistent with it.", "In our tests on five halides of Tl or Pb, HSE06's gap with the coupling was 0.4 to 1.0 eV narrower than the measured one.", "Coordinates of k are in the reciprocal axes of the conventional cell."], "values": {"band_gap_eV": 2.26, "gap_type": "indirect", "valence_top_at": "X", "conduction_bottom_at": "L", "least_direct_gap_eV": 3.05, "least_direct_gap_at": "near k = (0.69, 0.53, 0.27)", "band_gap_with_spin_orbit_eV": 2.18, "least_direct_gap_with_spin_orbit_eV": 2.97}, "structure": {"cell": {"a": 11.499}, "sites": [["Cs", "8c", 0.25, 0.25, 0.25], ["Tl", "4a", 0, 0, 0], ["In", "4b", 0.5, 0.5, 0.5], ["Br", "24e", 0.2675, 0, 0]], "relaxed_in": "r²SCAN+rVV10", "starting_structure": "a calculated one from the Materials Project"}, "ground_state": {"method": "r²SCAN+rVV10", "program": "dft", "energy_above_hull_meV_per_atom": 30, "band_gap_eV": 1.92, "band_gap_with_spin_orbit_eV": 1.84, "magnetic_order": "none"}, "run_times": {"this_property": ["HSE06 single point with band energies, 2 runs (10 atoms): 5 s (2×2×2 k-mesh, bands at 1 k-point) and 10 s (3×3×3 k-mesh, bands at 4 k-points) on 16 vCPUs (AMD EPYC).", "HSE06+SOC single point with band energies (10 atoms, 2×2×2 k-mesh, bands at 1 k-point): 18 s on 16 vCPUs (AMD EPYC).", "Together these used 8.8 vCPU-minutes."]}}